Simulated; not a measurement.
{"formula": "La2O", "space_group": "P4/mmm", "property": "Raman spectrum", "method": {"name": "harmonic modes at Γ, from force constants by perturbation theory in r²SCAN", "program": "The DFT code, with our own scripts for the modes and their symmetries", "known_error": "In our tests on 8 metals, half of 23 measured Raman lines were met within 2.1%, but three were 13 to 15% off."}, "notes": ["The k-points can move a metal's low modes far: in our tests a denser mesh raised one by half in one metal, and made a large imaginary one real in another."], "values": {"lines_allowed_by_symmetry": 0, "strongest_line_cm-1": null, "strongest_line_percent_of_area": null, "strongest_line_efficiency_1e-9_per_cm_per_sr": 0, "total_efficiency_1e-9_per_cm_per_sr": 0, "lines": [], "optical_modes_by_where_symmetry_allows_them": {"infrared": "2A2u + 2Eu"}}, "structure": {"cell": {"a": 3.674, "c": 5.127}, "sites": [["La", "1a", 0, 0, 0], ["La", "1d", 0.5, 0.5, 0.5], ["O", "1b", 0, 0, 0.5]], "relaxed_in": "r²SCAN", "starting_structure": "a calculated one from the Alexandria database"}, "ground_state": {"method": "r²SCAN", "program": "dft", "energy_above_hull_meV_per_atom": 40, "magnetic_order": "none"}, "notes_on_the_results": {"notes": ["There is no first-order Raman line. Weaker scattering by pairs of phonons isn't calculated.", "A separate calculation of its harmonic spectrum, by frozen waves, found no imaginary mode at its own wavevectors."]}, "run_times": {"this_property": ["r²SCAN DFPT Γ-point phonons with their ground state (3 atoms, 2,916 k-points): 2.0 min on 16 vCPUs (Intel Xeon)."]}}